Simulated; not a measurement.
{"formula": "MgMn5O9F", "space_group": "P1", "property": "band gap and magnetic moments under pressure", "method": {"name": "r²SCAN+U (U = 1.7 eV on Mn), from cells of slightly less and more volume with the shape and atoms relaxed, at 0 K", "program": "dft", "known_error": "In our tests of r²SCAN on nine mostly stiff crystals without moments, the gap's dE/d ln V was on average 1.0 eV from the measured one and its dE/dP 7 meV per GPa, though a soft crystal's error per GPa can be many times that, and those tests say nothing of a magnet's slopes."}, "notes": ["The remaining notes are on the crystal's structure and ground state.", "In our tests on oxides, the gap in r²SCAN with a U missed measured ones by 0.5 eV on average, and was about as often too wide as too narrow.", "r²SCAN+U can choose the wrong magnetic order, or give one to a crystal that really has none."], "caution": "Some of these results are doubtful; see the notes after them.", "structure": {"cell": {"a": 5.01, "b": 5.201, "c": 7.954, "alpha": 70.98, "beta": 72.58, "gamma": 78.13}, "sites": [["Mg", "1a", 0, 0, 0], ["Mn", "1a", 0.1023, 0.4732, 0.2875], ["Mn", "1a", 0.2964, 0.4986, 0.8895], ["Mn", "1a", 0.4772, 0.4773, 0.4896], ["Mn", "1a", 0.6982, 0.5196, 0.0855], ["Mn", "1a", 0.8804, 0.5049, 0.6965], ["O", "1a", 0.049, 0.292, 0.1165], ["O", "1a", 0.1191, 0.6512, 0.4601], ["O", "1a", 0.203, 0.2822, 0.772], ["O", "1a", 0.3573, 0.7149, 0.0274], ["O", "1a", 0.4708, 0.3119, 0.3075], ["O", "1a", 0.5185, 0.665, 0.6554], ["O", "1a", 0.6574, 0.3063, 0.9358], ["O", "1a", 0.7755, 0.7098, 0.2245], ["O", "1a", 0.9513, 0.7248, 0.8732], ["F", "1a", 0.8142, 0.2429, 0.5335]], "relaxed_in": "r²SCAN+U (U = 1.7 eV on Mn)", "starting_structure": "a calculated one from the Materials Project"}, "values": {"gap_slope_with_pressure_meV_per_GPa": null, "gap_slope_with_log_volume_eV": null, "least_direct_gap_slope_with_log_volume_eV": null, "log_moment_slope_with_log_volume": 0.1, "hydrostatic_bulk_modulus_GPa": 59.1}, "ground_state": {"method": "r²SCAN+U", "program": "dft", "energy_above_hull_meV_per_atom": 92, "band_gap_eV": 1.63, "magnetic_order": "ferrimagnetic", "kind_of_order_is_decided_in_this_method": false}, "notes_on_the_results": {"notes": ["With 2% less and more volume (steps of 0.02 in ln V), and the shape and atoms relaxed, in the same magnetic order, the pressure changes by +1.24 and −1.13 GPa, which is a bulk modulus of 59.1 GPa. Each 1% of volume changes a by 0.11%, b by 0.49% and c by 0.18%, and the angles too.", "The r²SCAN+U gap changes by −36 meV when squeezed and by −4 meV when stretched. Those make no single slope, as the top of the valence bands moves to another k-point when stretched. The squeezed side alone gives a dE/d ln V of 1.82 eV and the stretched side −0.22, and neither counts as a result.", "The least direct gap is given no slope, since the cell folds the bands of a smaller one.", "The integral of the spin density's size, which is 1.18 μB per atom, changes by −0.21% when squeezed and by +0.21% when stretched, so d ln m/d ln V is 0.10. The net moment doesn't change.", "The remaining notes are on the crystal's structure and ground state.", "Learned potentials relaxed some other structures of this formula and put them higher, and DFT didn't calculate them, so one may still be lower.", "The magnetic order is undecided, since the lowest states are too close to rank with confidence.", "The gap depends on the order: in r²SCAN+U and on the same k-points, another state, with opposed spins and no net moment, has a gap that is 0.09 eV wider."]}, "run_times": {"this_property": ["r²SCAN+U relaxation in a fixed cell, 11 runs (16 atoms, 216 k-points, spin-polarised): from 90 s (4 steps) to 3.4 min (6 steps) on 16 vCPUs (Intel Xeon), summing to 24 min.", "r²SCAN+U single point with band energies, 3 runs (16 atoms, 216 k-points, bands at 116 k-points, spin-polarised): 48 to 62 s each on 16 vCPUs (Intel Xeon), summing to 2.8 min.", "Together these used 7.3 vCPU-hours."]}}